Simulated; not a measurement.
{"formula": "Ca2ZnAl", "space_group": "Amm2", "property": "electric field gradients and quadrupole couplings", "method": {"name": "r²SCAN", "program": "dft", "known_error": "In our tests on 74 crystals, 83 quadrupole couplings of various elements lay typically 10% from the measured ones, and within 25% four times in five, though small ones can be far off."}, "notes": ["The gradients are for atoms at rest. Vzz is the tensor's principal value of largest size. A coupling is the size of eQVzz/h, for the isotope's tabulated quadrupole moment Q (Stone, IAEA, INDC(NDS)-0833, 2021). A site's number counts its element's sites in the structure's order."], "caution": "Some of these results are doubtful; see the notes after them.", "values": {"sites": {"Ca1": {"Vzz_1e21_V_per_m2": 0.41, "asymmetry": 0.31, "isotope": "43Ca", "quadrupole_coupling_size_MHz": 0.405, "highest_NQR_line_MHz": 0.086}, "Ca2": {"Vzz_1e21_V_per_m2": -0.73, "asymmetry": 0.86, "isotope": "43Ca", "quadrupole_coupling_size_MHz": 0.716, "highest_NQR_line_MHz": 0.141}, "Zn": {"Vzz_1e21_V_per_m2": 7.35, "asymmetry": 0.64, "isotope": "67Zn", "quadrupole_coupling_size_MHz": 21.7, "highest_NQR_line_MHz": 6.09}, "Al": {"Vzz_1e21_V_per_m2": 2.86, "asymmetry": 0.6, "Vzz_axis": "along b", "isotope": "27Al", "quadrupole_coupling_size_MHz": 10.1, "highest_NQR_line_MHz": 2.87}}}, "structure": {"cell": {"a": 4.575, "b": 3.984, "c": 11.713}, "sites": [["Ca", "2a", 0, 0, 0], ["Ca", "2b", 0.5, 0, 0.2976], ["Zn", "2a", 0, 0, 0.7063], ["Al", "2b", 0.5, 0, 0.5877]], "relaxed_in": "r²SCAN", "starting_structure": "a calculated one from the Alexandria database"}, "ground_state": {"method": "r²SCAN", "program": "dft", "energy_above_hull_meV_per_atom": 43, "magnetic_order": "none"}, "notes_on_the_results": {"notes": ["By Löwdin's projections, Al's p orbital along the axis of Vzz holds 0.81 electrons, and the two across it 1.08 each on average. These counts move charge from anions to cations, so they compare only between sites with like neighbours, and to about 0.03 electron. In our tests such counts followed large changes of a gradient, but not always those of about 10%.", "At Ca1, Ca2 and Zn, a coarser mesh of k-points may change the gradient by up to a quarter, or by 0.04 × 10²¹ V/m² where it is small.", "Where the asymmetry is near 1, Vzz's sign and axis say little."]}, "run_times": {"this_property": ["r²SCAN single point with electric field gradients, 2 runs (4 atoms): 14 s (3,600 k-points) and 31 s (9,600 k-points) on 16 vCPUs (AMD EPYC).", "r²SCAN single point (4 atoms, 1,920 k-points): 48 s on 4 vCPUs (AMD EPYC).", "Together these used 15 vCPU-minutes."]}}